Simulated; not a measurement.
{"formula": "Sr3Cu2Fe2O5Se2", "space_group": "I4/mmm", "property": "magnetocrystalline anisotropy and orbital moments", "method": {"name": "r²SCAN with spin–orbit coupling, in the projected form, by second variation", "program": "dft", "known_error": "On insulators with first-row d³ or high-spin d⁵ ions in our tests, it missed the measured anisotropy by up to 0.35 meV per magnetic atom. On eight of those in the DFT code, second variation missed by up to 0.13 meV, which was half of that crystal's measured value, and gave the wrong sign for one with a tiny anisotropy. r²SCAN has no unique form for spins that can tilt. On 60 random magnets with small cells, in the DFT code but with older PAW data and coarser k-meshes, the spin–orbit part in its multicollinear form, which we trust less, differed from the projected form's by a median of 21%, and had the other sign for 6. In the projected form, second variation came within 10% of self-consistent runs for 56 of the 58 of those that had both."}, "notes": ["The anisotropy is for 0 K, and includes the dipolar energy. We haven't tested the orbital moments against measurements.", "The remaining notes are on the crystal's structure and ground state.", "r²SCAN can choose the wrong magnetic order, or give one to a crystal that really has none."], "caution": "Some of these results are doubtful; see the notes after them.", "structure": {"cell": {"a": 3.943, "c": 27.144}, "sites": [["Sr", "2a", 0, 0, 0], ["Sr", "4e", 0, 0, 0.1367], ["Cu", "4d", 0, 0.5, 0.25], ["Fe", "4e", 0, 0, 0.4311], ["O", "2b", 0, 0, 0.5], ["O", "8g", 0, 0.5, 0.0783], ["Se", "4e", 0, 0, 0.3064]], "relaxed_in": "r²SCAN", "starting_structure": "a calculated one from the Materials Project"}, "values": {"anisotropy_constant_MJ_per_m3": -0.27, "anisotropy_energy_meV_per_magnetic_atom": -0.18, "easy_plane_at_right_angles_to": "c", "direction_is_clear_of_the_known_error": false, "orbital_moments_μB": {"spins along c": {"Fe": 0.018}, "spins along [110]": {"Fe": 0.018}}}, "ground_state": {"method": "r²SCAN", "program": "dft", "energy_above_hull_meV_per_atom": 0, "magnetic_order": "antiferromagnetic"}, "notes_on_the_results": {"notes": ["In the calculated order, spins are opposed in all of the Fe–Fe pairs at 3.74 Å and in all at 3.94 Å. The real crystal's pattern can be another.", "Spin–orbit coupling is added to the collinear state by second variation. In r²SCAN the spin moments within atomic spheres are Fe ±3.59 μB. Without spin–orbit coupling, and on a rough k-mesh, the gap is about 0.6 eV.", "The spins come out lying in the plane at right angles to c. Along c they cost 0.180 meV per magnetic atom more, so K = −0.273 MJ/m³. In our tests on insulators semilocal functionals have missed by as much as this K, so which direction is easiest is in some doubt. The order has less symmetry than the crystal, and this is for the domain whose spins are reversed by the shortest step along [1 −1 1] and kept by that along [111].", "In meV per magnetic atom, the energy along [110] less that along c is made of −0.189 from spin–orbit coupling in second variation and +0.009 from the dipolar fields between the atoms (without a sample's shape). Half the change in each element's spin–orbit energy is Sr −0.006, Cu +0.003, Fe −0.195, O +0.012, Se −0.006. That splits what two elements cause together equally between them, and would add up to the first part if second order were exact.", "Orbital moments are means over a site's atoms, projected on orthogonalised (Löwdin) atomic orbitals, in second variation, and positive where parallel to the atom's spin.", "The dipolar part is summed over the spin density of the run without spin–orbit coupling. It leaves out each atom's field on itself, taking an atom to be all the points that lie nearest to it. With touching spheres as the atoms, it would be +0.020 meV per magnetic atom, in place of +0.009.", "In its projected form, r²SCAN sees the spin density only along the direction that is being tested, so a tilt of the spins away from that direction has no exchange field.", "The finest k-mesh has 360 points, with a smearing of 0.05 eV. The directions are compared by their free energies at that smearing. The PAW data and the cutoff, of 594 eV, are the defaults of the DFT code.", "The remaining notes are on the crystal's structure and ground state.", "Without a U, the gap in r²SCAN of a compound with moments on an open d shell can be several times too narrow."]}, "run_times": {"this_property": ["r²SCAN single point (28 atoms, 45 k-points, spin-polarised): 26 s on 8 vCPUs (Intel Xeon).", "NumPy and SciPy, dipolar sum over the spin density: 16 s on 8 vCPUs (Intel Xeon).", "r²SCAN single point with force-theorem magnetic anisotropy, continued from the converged state, 2 runs (28 atoms, 45 k-points, spin-polarised): 82 s and 4.6 min (360-point k-mesh for the non-self-consistent bands) on 8 vCPUs (Intel Xeon).", "Together these used 54 vCPU-minutes."]}}